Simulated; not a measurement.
{"formula": "Sc2V4Cu3C3", "space_group": "C2/c", "property": "Bader charges", "method": {"name": "r²SCAN, with Bader's analysis of the density", "program": "our DFT code", "known_error": "In our tests on over 100 crystals, our DFT code's and VASP's mean charges of an element differed by 0.01 e in the median, and by about 0.3 e at most, in perchlorates, where our DFT code's match a calculation with all the electrons."}, "notes": ["A Bader charge is not an oxidation state: in a salt it's usually smaller, and in an alloy it also counts how the atoms share the space.", "Our own script averages the atoms' charges, and gives any maximum of the density on a bond between two like atoms of a non-metal or metalloid to those atoms.", "Electrons between the atoms, as in an electride, count as an atom's unless the density has a maximum there."], "values": {"mean_charges_e": {"Sc": 1.63, "V": 1.21, "Cu": -0.86, "C": -1.84}, "mean_basin_volumes_Å3": {"Sc": 10.5, "V": 9.7, "Cu": 17.4, "C": 11.8}}, "structure": {"cell": {"a": 8.948, "b": 5.173, "c": 13.123, "beta": 103.34}, "sites": [["Sc", "8f", 0.04, 0.0797, 0.8823], ["V", "8f", 0.1097, 0.4055, 0.0794], ["V", "8f", 0.2285, 0.4216, 0.4205], ["Cu", "4e", 0, 0.4195, 0.25], ["Cu", "8f", 0.2472, 0.1608, 0.2511], ["C", "4c", 0.25, 0.25, 0], ["C", "8f", 0.0865, 0.2597, 0.5001]], "relaxed_in": "r²SCAN", "starting_structure": "a calculated one from the Open Quantum Materials Database"}, "ground_state": {"method": "r²SCAN", "program": "our DFT code", "energy_above_hull_meV_per_atom": 42, "magnetic_order": "none"}, "run_times": {"this_property": ["Our DFT code, r²SCAN single point with Bader charges (24 atoms, 300 k-points): 49 s on 16 vCPUs (Intel Xeon)."]}}